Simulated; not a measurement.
{"formula": "Hf2TiIn3", "space_group": "Cmmm", "property": "orbital make-up of the electronic states", "method": {"name": "r²SCAN, with Löwdin's projections of the states", "program": "our DFT code", "known_error": "In our tests on 61 crystals, our DFT code and VASP agreed within 0.05 eV on a centre and 1 point on a share nine times in ten, but another choice of orbitals often changes a share by 10 to 60% of itself, and typically moves a centre by 0.1 eV, or by 0.3 for an early metal's d and 0.7 for a metal's p."}, "notes": ["Our DFT code projects the states on free atoms' orbitals, made orthogonal by Löwdin's method, and our own script averages over energy, so counts and shares are approximate.", "A shell's centre is the mean energy of the middle 80% of its filled states, over all its element's atoms, and its marks are the means around their 10% and 90% points. Its count includes its share of the bonds, so a formally empty shell has one too.", "Energies are from the Fermi level, and states are counted down to −17 eV. A shell may have gaps between its marks, so its centre is a mean and needn't be a level. Weight in a distant band can pull a mark far out, and the centre too.", "Densities of states are of both spins, and are converged to about 5%, except beside narrow peaks and in dips. Those at the Fermi level are averaged over about 0.1 eV, so beside a steep edge they take in its tail.", "The rest of the states lies in shells that aren't named, such as most elements' outer s, or in no orbital, as between the atoms. Most metals' empty p shells aren't projected on, so their neighbours' counts and shares take in part of that weight.", "These states are calculated without spin–orbit coupling, which would split Hf 5d and In 5p.", "The remaining notes are on the crystal's structure and ground state.", "r²SCAN can give a metal moments that are too large, or that the real one lacks, and can choose the wrong order."], "values": {"filled_shells": {"Hf 5d": {"electrons_per_atom": 3.2, "centre_eV": -1.84, "lower_mark_eV": -5.3, "upper_mark_eV": -0.4}, "Ti 3d": {"electrons_per_atom": 2.8, "centre_eV": -1.34, "lower_mark_eV": -3.7, "upper_mark_eV": -0.3}, "In 5s": {"electrons_per_atom": 1.0, "centre_eV": -6.39, "lower_mark_eV": -8.9, "upper_mark_eV": -3.0}, "In 5p": {"electrons_per_atom": 2.3, "centre_eV": -3.21, "lower_mark_eV": -7.2, "upper_mark_eV": -1.0}}, "states_at_the_fermi_level_per_eV_per_atom": 0.51, "mean_states_per_eV_per_atom_in_ranges_from_the_fermi_level": {"−1.5 to 0 eV": 0.7, "−0.3 to 0 eV": 0.56, "0 to 0.3 eV": 0.5, "0 to 1.5 eV": 0.63}, "shares_at_the_fermi_level_percent": {"Hf 5d": 48, "Ti 3d": 29, "In 5p": 15, "In 5s": 2, "the rest": 6}, "states_at_the_fermi_level_per_eV_per_atom_of_its_element": {"Hf 5d": 0.74, "Ti 3d": 0.88, "In 5s": 0.018, "In 5p": 0.15}}, "structure": {"cell": {"a": 4.329, "b": 12.967, "c": 4.419}, "sites": [["Hf", "4i", 0, 0.3356, 0], ["Ti", "2a", 0, 0, 0], ["In", "2c", 0.5, 0, 0.5], ["In", "4j", 0, 0.1644, 0.5]], "relaxed_in": "r²SCAN", "starting_structure": "a calculated one from the Alexandria database"}, "ground_state": {"method": "r²SCAN", "program": "our DFT code", "energy_above_hull_meV_per_atom": 0, "magnetic_order": "antiferromagnetic"}, "notes_on_the_results": {"notes": ["Within 1.5 eV of the Fermi level the density of states, per eV and atom and averaged over about 0.1 eV, is highest (0.91) at −0.65 eV. Within 1.5 eV of the Fermi level it is lowest (0.47) at +0.35 eV."]}, "run_times": {"this_property": ["Our DFT code, r²SCAN single point with density of states (12 atoms, 324 k-points, 2,048-point k-mesh for the density of states, spin-polarised): 1.9 min on 16 vCPUs (AMD EPYC)."]}}